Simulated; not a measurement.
{"formula": "ZrTaCr", "space_group": "Imma", "property": "magnetic ground state among collinear orders", "method": {"name": "r²SCAN", "program": "dft", "known_error": "On metals of V to Ni other than oxides and halides in our tests, it told rightly whether a magnet has a net moment or is an antiferromagnet in 82 of 96, made strong magnets' net moments 14% too large on average, and gave moments to 13 of 22 that have no magnetic order. Its competing phases and elements may have used any of our builds. Put on one zero, their energies agreed within 0.13 meV per atom in nine of ten, but about one magnetic run in fifty ended in another state."}, "notes": ["The moments are spins alone, and a site's is that within a sphere whose radius is about 0.4 of its atom's shortest bond.", "The values with spin–orbit coupling rest on a further run, with no atom moved and the spins started along c. All the others leave it out.", "r²SCAN puts the magnetic metals Cr, Fe and Co too low in energy beside many of their compounds, so one that has been made can seem unstable, most of all where that element is among its competing phases.", "Plain r²SCAN's moments in the antiferromagnetic metals that we tested were about right where the measured ones are large, but 1 to 2 μB too high where those are about 2 μB or less. Plain r²SCAN also gives moments, small or large, to many metals that have no magnetic order."], "caution": "Some of these results are doubtful; see the notes after them.", "structure": {"cell": {"a": 5.283, "b": 5.545, "c": 7.52}, "sites": [["Zr", "4e", 0, 0.25, 0.6252], ["Ta", "4a", 0, 0, 0], ["Cr", "4c", 0.25, 0.25, 0.25]], "relaxed_in": "r²SCAN", "starting_structure": "a guess, made by putting other elements into a known structure and scaling its cell"}, "values": {"magnetic_order": "antiferromagnetic", "kind_of_order_is_decided_in_this_method": true, "net_moment_μB_per_formula_unit": 0.0, "site_moments_μB": {"Cr": [2.41, -2.41]}, "with_spin_orbit": {"sizes_of_spin_moments_μB": {"Cr": 2.39}}, "without_it_on_the_same_k_points": {"sizes_of_spin_moments_μB": {"Cr": 2.41}}, "list_of_orders": [{"order": "the ground state's order (spins opposed in all of the Cr–Cr pairs at 2.64 Å and all at 4.67 Å)", "energy_meV_per_magnetic_atom": -248}, {"order": "spins opposed in all of the Cr–Cr pairs at 2.64 Å and none at 4.67 Å", "energy_meV_per_magnetic_atom": -228}, {"order": "spins opposed in all of the Cr–Cr pairs at 2.64 Å and half at 4.67 Å", "energy_meV_per_magnetic_atom": -212}, {"order": "spins opposed in half of the Cr–Cr pairs at 2.64 Å and half at 4.67 Å", "energy_meV_per_magnetic_atom": -103}, {"order": "parallel spins", "energy_meV_per_magnetic_atom": 0}]}, "ground_state": {"method": "r²SCAN", "program": "dft", "energy_above_hull_meV_per_atom": 81}, "notes_on_the_results": {"notes": ["By their coarse meshes of k-points, the list's energies can be several meV off.", "Spins are opposed in all of the Cr–Cr pairs at 2.64 Å. The spins form alternating (101) layers, 2.2 Å apart.", "This is the lowest state found from 26 collinear starts. The list's distances and energies, per Cr, are from rougher runs with fewer k-points, on one structure close to the final one. With the two compared states relaxed and with the full k-points, this state lies 182 meV per Cr below parallel spins. The list leaves out further states, from −6.3 up."]}}